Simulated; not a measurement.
{"fragment": "Ni(CO)4", "formula": "NiC4O4", "covered_by": "N(CH3)2*, 3 in the cell, or 2.6 a nm²", "face": "NiSi₂(111)", "about": "Part of a network of reactions for the thermal atomic layer deposition of NiSi2 on itself. The slab was cut from the crystal at rev-vdW-DF2's lattice (a = 5.437 Å), and is 10.9 Å thick, with its lowest 50% of atoms held and Si outermost. In rev-vdW-DF2 it had the lowest surface energy of 18 endings of 9 low-index faces that aren't polar, each in its smallest cell, at chemical potentials midway between those of the film's equilibria with its two neighbouring solids. In rev-vdW-DF2's tests of this slab with Cl, CO and an adatom, a finer k-mesh than the energies' moved an energy of adsorption by up to 0.02 eV (2.5%), a wider cell (where the site was the same) by 0.009 eV (1.1%), and more held layers by 0.01 eV (1.2%), where the percentages are of those energies' mean size.", "method": "Plane-wave PAW DFT in our DFT code. rev-vdW-DF2 made the structures and vibrations, from starts that learned potentials proposed, and r²SCAN+rVV10, optB88-vdW and RPBE are single points on those structures. optB88-vdW is close kin to rev-vdW-DF2, so their agreement shows little. RPBE has no dispersion, so it binds large fragments too weakly, to the slab and to each other. A star marks what is adsorbed. Energies are electronic, with no zero-point energy unless they say so. PET-MAD ran with D3 dispersion. The slab is Ni36Si72, with its lowest 54 atoms held, in a cell of 1.15 nm² by 30 Å, with a dipole correction. Its k-mesh is 2×2 shifted for structures and 3×3 shifted for energies, which are extrapolated from a Gaussian smearing of 0.2 eV. Each energy had a search for lower electronic states. rev-vdW-DF2's also tested for a magnet, and the other methods have spin only where it found one. In a bond or a structure the slab's atoms are marked (s) and the layer's (l), and z is from the slab's highest atom under the layer alone. Atoms count as bonded within 1.22 times the sum of their covalent radii plus 0.1 Å, and hollows of different stacking aren't told apart. Wavenumbers are with the slab held still, so by the reduced mass the stretch of a bond to one of its atoms is too low, by up to about half where that atom is much the lighter. The layer is held still too, so the stretch of a heavy atom's bond to one of its light atoms can be several times too low. The layer's copies are spectators, and whatever the equation names is added to them. Every structure has that same count, which stay whole on the slab but are arranged anew, and its energy is taken against the layer alone, as its own search arranged it, which needn't be the lowest way. What is added can squeeze the spectators into the rest of a small cell, which can cost more than on a wide face at this coverage. Only a metal atom that is added, bare or in a complex, may bond to spectators, and not if one of its ligands is their like. Any other bond to one counts as another species, and so as another step. Whether such a layer would form, or last at a process's temperature, isn't tested here.", "the_layer_alone_in_rev-vdW-DF2": {"copies_by_their_bonds": {"N to 1 Si": 3}}, "known_errors": ["Against 9 binding energies of H, O and small molecules on Ru, Rh and Ir, derived from measurements, the mean absolute error was 0.33 eV (29% of the mean size) in rev-vdW-DF2, 0.49 (43%) in r²SCAN+rVV10, 0.33 (29%) in optB88-vdW and 0.29 (25%) in RPBE. In rev-vdW-DF2, all of them were too strong. RPBE's error is mostly that of NH₃ and two alkanes, which it binds too weakly or not at all. In rev-vdW-DF2, 7 differences between them of over 0.2 eV (0.61 on average) were 25% off, and 100% had the right sign. So rev-vdW-DF2 missed our pass mark (0.2 eV and 25%, with differences under 50% off and 85% right in sign). Trends between faces are barely tested. No measured case had a halogen, a precursor or a large ligand, or was on Mo or a compound.", "In all 26 whole reactions that were checked against tabulated enthalpies (of metal halides, carbonyls and RuO₄), all four methods put the way from the gaseous precursor to the film too far uphill, by a mean 1.6 to 1.9 eV a molecule (47% to 57% of the mean size). Their spread doesn't show this error, and how it's shared among the steps is unknown.", "That check is of clean faces. Among spectators only two values were checked, water's binding among O on Ru and CO's barrier to burning among O on Rh (with 0.44 of a layer, against the measured 0.5), and the mean absolute error was 0.18 eV (20% of the mean size) in rev-vdW-DF2, 0.33 (37%) in r²SCAN+rVV10, 0.18 (21%) in optB88-vdW and 0.27 (30%) in RPBE. These are too few for a pass.", "A lower arrangement may exist. A fragment that is no step's reactant has seldom had such a start.", "Of 161 random states and tops on covered faces, a search twice as long from another seed found one lower by over 0.1 eV for 29 (18%), by 1.12 eV at most, and only a higher one for 25. It found one for 1 of the 2 that had none.", "In 14 random cases with no spin in the narrower cells, VASP's r²SCAN+rVV10 gave the saddles' heights over their two ends within 0.008 eV of this program's on average (1.0% of their mean size), and 0.04 eV at worst."], "search": "The learned potential PET-MAD relaxed 56 starts, and then 48 changes to the lowest. The starts brought the free molecule down onto the layer or into a hole in it, or took its poses from the clean face, so a lower form may lie behind a barrier. Some were set aside, as one of the slab's atoms left its site (1 start); it broke up (1 start). Another learned potential relaxed the lowest again. DFT relaxed 6 of the proposed structures.", "reaction": "Ni(CO)4(g) → Ni(CO)4*", "its_energy_eV": {"covered": {"rev-vdW-DF2": -0.56, "r²SCAN+rVV10": -0.65, "optB88-vdW": -0.78, "RPBE": 0.48, "range": "1.26 eV, 204% of their mean size (0.22 eV without RPBE)", "signs": "differ, but only by RPBE's"}, "clean": {"rev-vdW-DF2": -0.37, "r²SCAN+rVV10": -0.43, "optB88-vdW": -0.5, "RPBE": 0.2}}, "rise_from_the_clean_face_eV": {"rev-vdW-DF2": -0.19, "r²SCAN+rVV10": -0.22, "optB88-vdW": -0.28, "RPBE": 0.28, "range": "0.56 eV, 231% of their mean size (0.09 eV without RPBE)", "signs": "differ, but only by RPBE's"}, "in_rev-vdW-DF2": {"bonded": "it lies clear of the slab", "bonded_on_the_clean_face": "no bond to the slab", "bonds_to_the_slab_Å": "none, and the nearest contact is 3.58 Å", "own_bonds_Å": {"Ni1–C2": 1.81, "C2–O3": 1.15, "Ni1–C4": 1.81, "C4–O5": 1.15, "Ni1–C6": 1.81, "C6–O7": 1.15, "Ni1–C8": 1.81, "C8–O9": 1.15}, "bader_charge_e": -0.06, "bader_charges_e": {"Ni1": 0.58, "C2": 0.96, "O3": -1.12, "C4": 0.96, "O5": -1.12, "C6": 0.96, "O7": -1.12, "C8": 0.96, "O9": -1.11}, "work_function_eV": {"the_layer_alone": 3.94, "with_it": 4.09}, "wavenumbers_cm-1": "27 29 32 39 39 75 76 78 84 99 100 279 280 283 400 452 452 453 464 465 465 484 485 2021 2022 2033 2095", "to_the_nearest_spectators_Å": ["O7–C(l) 3.26", "O5–C(l) 3.27", "O3–C(l) 3.27"], "structure_Å": "Ni1 0.00 0.00 4.06; C2 -1.23 -1.21 3.50; O3 -2.01 -2.00 3.22; C4 -0.43 1.67 3.51; O5 -0.73 2.75 3.24; C6 1.67 -0.46 3.52; O7 2.75 -0.73 3.25; C8 -0.01 -0.01 5.87; O9 -0.01 -0.01 7.02; C(l) 3.17 -3.86 2.45; C(l) 1.77 4.71 2.45; C(l) -4.95 -0.80 2.45"}, "doubts": ["Some of these results are doubtful; see the notes after them."], "notes_on_the_results": {"doubts": ["In rev-vdW-DF2 1 of 6 starts of Ni(CO)4* didn't stay as they were. The lowest of those became Ni(CO)3* + CO*, 0.40 eV above the given state, which may be short-lived."]}, "run_times": ["a search for a fragment's layers with the learned potential PET-MAD (189 atoms): 6,676 s on 16 vCPUs (AMD EPYC).", "anneals by molecular dynamics, and relaxations with a learned potential, and not DFT (135 atoms): 94 s on one shared H100.", "relaxations with a learned potential, and not DFT, 2 runs (135 to 144 atoms): 1 to 3 s each on one shared H100.", "rev-vdW-DF2 relaxation of a slab in our DFT code, 10 runs (135 to 144 atoms): 136 to 1,149 s each on 16 vCPUs (AMD EPYC, Intel Xeon).", "rev-vdW-DF2 single point on a slab in our DFT code, with a search for lower electronic states, 7 runs (135 to 144 atoms): 29 to 986 s each on 16 vCPUs (AMD EPYC, Intel Xeon).", "a search for a fragment's poses with the learned potential PET-MAD (117 atoms): 2,075 s on 16 vCPUs (Intel Xeon).", "a search for a fragment's poses among spectators with the learned potential PET-MAD (144 atoms): 3,122 s on 16 vCPUs (Intel Xeon).", "r²SCAN+rVV10 single point on a slab in our DFT code, with a search for lower electronic states, 4 runs (135 to 144 atoms): 184 to 307 s each on 16 vCPUs (AMD EPYC).", "optB88-vdW single point on a slab in our DFT code, with a search for lower electronic states, 4 runs (135 to 144 atoms): 105 to 252 s each on 16 vCPUs (AMD EPYC, Intel Xeon).", "RPBE single point on a slab in our DFT code, with a search for lower electronic states, 4 runs (135 to 144 atoms): 51 to 124 s each on 16 vCPUs (AMD EPYC, Intel Xeon).", "rev-vdW-DF2 force constants of an adsorbate by finite differences in our DFT code, 2 runs (144 atoms): 616 to 722 s each on 16 vCPUs (AMD EPYC, Intel Xeon).", "rev-vdW-DF2 relaxation with a molecule's height held in our DFT code, with the learned potential PET-MAD choosing the steps, 2 runs (144 atoms): 177 to 373 s each on 16 vCPUs (AMD EPYC)."]}